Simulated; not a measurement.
{"formula": "Hf5TaRh4", "space_group": "P4/mmm", "property": "Bader charges", "method": {"name": "r²SCAN, with Bader's analysis of the density", "program": "our DFT code", "known_error": "In our tests on over 100 crystals, our DFT code's and VASP's mean charges of an element differed by 0.01 e in the median, and by about 0.3 e at most, in perchlorates, where our DFT code's match a calculation with all the electrons."}, "notes": ["Sites are numbered by element in the order of the structure's list, and are given only where an element's atoms differ by 0.05 e or more.", "A Bader charge is not an oxidation state: in a salt it's usually smaller, and in an alloy it also counts how the atoms share the space.", "Our own script averages the atoms' charges, and gives any maximum of the density on a bond between two like atoms of a non-metal or metalloid to those atoms.", "Electrons between the atoms, as in an electride, count as an atom's unless the density has a maximum there.", "The values leave out spin–orbit coupling."], "structure": {"cell": {"a": 3.295, "c": 16.325}, "sites": [["Hf", "1a", 0, 0, 0], ["Hf", "2g", 0, 0, 0.1942], ["Hf", "2g", 0, 0, 0.3901], ["Ta", "1d", 0.5, 0.5, 0.5], ["Rh", "2h", 0.5, 0.5, 0.0962], ["Rh", "2h", 0.5, 0.5, 0.2866]], "relaxed_in": "r²SCAN", "starting_structure": "a calculated one from the Alexandria database"}, "values": {"mean_charges_e": {"Hf": 1.43, "Ta": -0.74, "Rh": -1.61}, "charges_of_unlike_sites_e": {"Hf1": 1.63, "Hf2": 1.63, "Hf3": 1.13}, "mean_basin_volumes_Å3": {"Hf": 14.0, "Ta": 22.4, "Rh": 21.2}}, "ground_state": {"method": "r²SCAN", "program": "our DFT code", "energy_above_hull_meV_per_atom": 46, "magnetic_order": "none"}, "run_times": {"this_property": ["Our DFT code, r²SCAN single point with Bader charges (10 atoms, 484 k-points): 71 s on 4 vCPUs (Intel Xeon)."]}}